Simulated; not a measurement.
{"title": "A matched pair for the selective deposition of Ru: Ru(EtCp)₂, with SiMe₃(NMe₂) as the inhibitor, on Ru(0001) and on La₂O₃", "precursor": "Ru(EtCp)₂ [bis(ethylcyclopentadienyl)ruthenium]", "inhibitor": "SiMe₃(NMe₂) [(dimethylamino)trimethylsilane]", "co-reactant": "H₂ [hydrogen]", "series": ["Selective deposition: Ru(EtCp)₂ [bis(ethylcyclopentadienyl)ruthenium], after SiMe₃(NMe₂) [(dimethylamino)trimethylsilane], on two surfaces. The first is bare Ru(0001), and the second is each member in turn"], "method": "Plane-wave PAW DFT, on periodic slabs. Learned potentials quenched any glass and proposed the poses and paths, and r²SCAN+rVV10 refined the lowest, so it gives the structures, bond lengths and charges. The other functionals' energies are single points on those structures, with hybrids only where the slab has a gap. A lower pose or path may exist, and only a few sorts of first reaction were searched. On a layer those were up to three sorts at what is left of the surface, and one attack on the inhibitor.", "known_errors": "Such calculations failed our test of whether they predict a measured selectivity. A kinetic rule, which we fixed beforehand, turned their energies into a call of growth on one surface, on the other, or with no selectivity. It was right for 22 of 50 published cases (44%), where always saying “no selectivity” is right for 25. Of the 25 selective cases it got 6 and had 3 backwards, and it called 9 of the other 25 selective. Where all the functionals agreed it was right for 19 of 38. On 24 further cases it got 11, as does that same guess. This tests the slabs, the energies and that rule together, and says nothing of any one energy's accuracy. The simpler comparisons of rates that are given here weren't tested themselves, and neither they nor the methods' agreement should be read as a forecast of whether or where a film grows. Each surface is one small, ideal patch, which is taken to stay as it is. A rate is that of the most reactive site that was found, however scarce, so a face with few such sites can seem as reactive as one with many. Steps, grain boundaries, dirt, later reactions, the precursor's decomposition in the gas and the growth of nuclei are left out, so a ratio of first steps' rates isn't a film's selectivity. This method's transition states missed our check against measurements: r²SCAN+rVV10 put 18 of 19, mostly of small molecules on silicon and metals, lower against the gas than experiments do, and was off by 0.38 eV on average (76% of their mean size, or 3.7 decades in a rate at 250 °C), and rev-vdW-DF2 by 0.30 eV (59%). A second check judged r²SCAN+rVV10's mean errors by pass marks that we fixed beforehand. Its measurements are mostly of small molecules, and its desorptions mostly of weakly bound ones, near 200 K. The 55 free-energy barriers to desorption from metals were 22% off, mostly too high, which passes, but is no better than guessing one value for all (rev-vdW-DF2 was 30% off, mostly too low, and misses). Without Au and Ag r²SCAN+rVV10's error is 32%, which would miss. The 31 on bare oxides and graphite were 18% off, which passes (rev-vdW-DF2 was 29% off, and misses). The 20 prefactors of desorption were 1.5 decades off, mostly too high, which only just passes, but is no better than guessing one value for all. The 16 free-energy barriers to a first reaction on metals were 26% off, mostly too low, which misses (rev-vdW-DF2 was 26% off, mostly too low, and misses). The 14 free-energy barriers to a layer's decomposition on metals were 51% off, mostly too high, which misses, and is no better than guessing one value for all (rev-vdW-DF2 was 50% off, and misses). The worst was four times too high, in a perfect layer that left its fragments no free site, and 3 more layers gave no value. The 10 chances that a precursor reacts at a collision were 4.2 decades off, too high in 8, which misses, and is no better than guessing one value for all (rev-vdW-DF2 was 4.0 decades off, too high in 8, and misses). About half of those references are our estimates from the dose that saturates a face, whereas the calculation is for its best site. The 12 chances that H₂ or CH₄ reacts at a collision with a metal were 1.6 decades off, too high in 12, which passes (rev-vdW-DF2 was 1.0 decades off, too high in 10, and passes). The 43 full layers' densities were 27% off, which misses. On metals the outcome was right for 42 of 43 molecules that react on heating, and 18 of 27 that leave whole, which misses. Another 5 of its slowest cases hadn't ended. No rate was checked for a precursor of Mo, Ru or Hf, on a native oxide, or for any precursor on a layer. The La₂O₃ slab isn't in its lowest form. The values here count from the slab as it was prepared, unless they say otherwise. We didn't test whether a state has taken a lower form.", "definitions": "Energies are electronic ones, in eV, with no zero-point term. A binding energy, a top and a reaction energy count from the surface and the molecule apart, and are negative where they lie lower. A reaction's top is its highest saddle, or what stands in for one, and its products may lie higher still. Its barrier is that top above the whole molecule's bound state, as it's given. No barrier was searched between that state and the gas or a path's start, so the desorption barrier is taken as the binding's size. A reaction's values are those of the site where its path was followed, and its product may lie lower at another. A table of the fastest reaction's rates takes each method's own fastest at each temperature. But on a layer each reaction's way in from the gas was followed too, and gives the top where it's the harder step. A layer's loss counts from the intact layer, with any co-reactant apart. It's that of one of the better-held molecules, so a weaker one may go sooner, and the last ones later. A method that has no value for it is given r²SCAN+rVV10's in the fates. Those and the uptakes are a freshly dosed layer's, before any co-reactant. A star marks what is bound to the surface, and ·H a molecule or ligand that has taken up a hydrogen.", "rates": {"about": "Rates are by transition-state theory, from each named method's energies on r²SCAN+rVV10's structures, with a value for each temperature. The spread is the range of the methods' logarithms. rev-vdW-DF2 and optB88-vdW are close kin, so their agreement shows little. Gases are ideal, with their translation, rigid rotation, symmetry number and spin. Calculated vibrations are r²SCAN+rVV10's harmonic ones, of the whole molecule and of the surface's light atoms that it engages. A small imaginary one counts as real, and any under 50 cm⁻¹ is raised to that. Estimated vibrations come from a rule of ours, which turns a gas's rigid motions into soft vibrations and is fitted to calculated ones, so their prefactors are only typical ones. On 919 calculated states, most of them outside that fit, it misses the free energy's thermal part by 12% on average (about 13-fold in a rate at 280 °C), and by far more with bulky ligands, so it's shifted to match a like calculated state where there is one. For a bulky precursor that is bonded or reacting on an insulator's layer, that shift instead comes from fits of ours to how tightly its structure is held, made on about 4,000 calculated states. With each face left out in turn, they miss those states' thermal part by 5% on average (about threefold in a rate at 250 °C). They're less sure in the most crowded states, and at a top that is no saddle. On a conductor's layer the same fits are used, and are less sure, since they were made on insulators. They're corrected there by half of their mean miss on the clean face, for that precursor or else for others. Every site is taken to cover 0.2 nm², to match the calculated one, to ignore its neighbours and to trap each molecule that strikes it while it's empty. Desorption follows from that by detailed balance. “At once” marks a constant over kT/h, about 10¹³ s⁻¹, where this theory fails and no spread is given. A reaction's rate is how fast an unreacted site is converted for good, if that were its only reaction. A product can fall back until its by-product leaves, or until a further step uses it up, which is assumed to take a second. Only the time that a site spends unreacted is counted, so a rate can exceed that step's. A layer's group that leaves as a molecule counts as lost only once it's in the gas. An H atom that splits off an arriving molecule on a metal is assumed not to return. The rate includes the wait for a molecule, so it can't exceed the collisions, and methods that all reach that limit may still differ on the barrier. Tunnelling, other conformers and a weakly bound molecule's free gliding are left out, so the spread isn't the whole error. These are single steps on an ideal face, and not rates of growth.", "celsius": [150, 250, 350], "pressures_Pa": {"precursor": 10, "inhibitor": 100, "co-reactant": 100}}, "surfaces": {"Ru(0001)": {"is": "bare Ru(0001)", "work_function_eV": {"r²SCAN+rVV10": 5.15}}, "La₂O₃": {"is": "hydroxylated hexagonal La₂O₃(0001), with 10.0 OH per nm²", "note": "The ending has many forms. This is the lowest that a search found in this cell, and an adsorbate may bring about a lower one.", "slab's_band_edges_from_the_vacuum_eV": {"r²SCAN+rVV10": {"highest_filled": -4.61, "lowest_empty": -0.85}, "HSE06-D3(BJ)": {"highest_filled": -5.22, "lowest_empty": -0.83}}}}, "precursor_on_the_clean_surfaces": {"Ru(0001)": {"cell": "1.01 nm², 64 atoms before the gas, 3×3 k-points and 510 eV", "doubts": ["Some of these results are doubtful; see the notes after them."], "whole_molecule": {"held_by": "3 bonds between its Ru and the face's Ru and 5 bonds between its C and the face's Ru", "shortest_distances_Å": {"its Ru to the face's Ru": 2.56, "its C to the face's Ru": 2.14}, "its_most_stretched_bond": "Ru–C, by 114%", "bader_charge_of_the_bound_molecule_e": -0.38, "binding_energy_eV": {"r²SCAN+rVV10": -3.15, "rev-vdW-DF2": -2.7, "optB88-vdW": -2.62, "spread": "0.53 eV (17%)"}, "vibrations": "calculated", "desorption": {"log10_prefactor_per_second_at_250_C": 18.1, "log10_rate_constant_per_second": {"r²SCAN+rVV10": [-20.3, -13.0, -8.0], "rev-vdW-DF2": [-15.0, -8.6, -4.3], "optB88-vdW": [-14.0, -7.9, -3.7], "spread": [6.3, 5.1, 4.3]}}}, "fastest_reaction_by_r²SCAN+rVV10_at_250_C": {"equation": "Ru(EtCp)₂ → C₁₄H₁₇Ru* + H*, by C–H scission", "doubts": ["Its top is the highest structure on the lowest way through all that DFT's search calculated, and may be no true saddle.", "Some of these results are doubtful; see the notes after them."], "sort": "scission of one of its C–H bonds", "lengths_at_its_top_Å": {"C–H, parting": 1.44}, "bader_charge_of_the_gas's_atoms_at_its_end_e": -0.59, "barrier_eV": {"r²SCAN+rVV10": 0.21, "rev-vdW-DF2": 0.18, "optB88-vdW": 0.22, "spread": "0.04 eV (19%)"}, "reaction_energy_eV": {"r²SCAN+rVV10": -3.94, "rev-vdW-DF2": -3.44, "optB88-vdW": -3.31, "spread": "0.63 eV (16%)"}, "vibrations": "calculated", "log10_prefactor_per_second_at_250_C": 13.0, "notes_on_the_results": {"doubts": ["An approximate top stands in for its transition state, so its rate is rough.", "On its path the molecule comes near its periodic image, so the values include that contact."]}}, "log10_rate_of_the_fastest_reaction_per_site_per_second": {"r²SCAN+rVV10": [4.2, 4.1, 4.1], "rev-vdW-DF2": [4.2, 4.1, 4.1], "optB88-vdW": [4.2, 4.1, 4.1], "spread": [0.0, 0.0, 0.0]}, "other_reactions": [{"equation": "Ru(EtCp)₂ → Ru(EtCp)* + EtCp*", "no_result": "DFT followed it, but its top, its product or its rate was unsound, so its values are left out. As calculated it wasn't clearly faster than those that are given, though it might be."}], "notes_on_the_results": {"doubts": ["The bound molecule comes within 2.3 Å of its periodic image, so its energy includes that contact.", "The bound molecule has a bond far longer than in the gas (Ru–C, by 114%), so it's only loosely called whole. Its binding, and the barriers that count from it, are those of a molecule that has already opened or partly come apart."]}}, "La₂O₃": {"cell": "1.20 nm², 108 atoms before the gas, 1×1 k-points and 540 eV", "whole_molecule": {"held_by": "no bond or hydrogen bond, going by distances", "shortest_distances_Å": {"its H to the face's La": 2.89}, "bader_charge_of_the_bound_molecule_e": -0.01, "binding_energy_eV": {"r²SCAN+rVV10": -1.0, "rev-vdW-DF2": -0.81, "optB88-vdW": -1.09, "HSE06-D3(BJ)": -1.25, "ωB97M-V": -1.03, "spread": "0.44 eV (44%)"}, "vibrations": "calculated", "desorption": {"log10_prefactor_per_second_at_250_C": 17.7, "log10_rate_constant_per_second": {"r²SCAN+rVV10": [7.1, 9.2, 10.5], "rev-vdW-DF2": [9.4, 11.0, 12.0], "optB88-vdW": [6.0, 8.2, 9.7], "HSE06-D3(BJ)": [4.2, 6.8, 8.5], "ωB97M-V": [6.7, 8.8, 10.2], "spread": [5.2, 4.2, 3.5]}}}, "fastest_reaction_by_r²SCAN+rVV10_at_250_C": {"equation": "O–H* + Ru(EtCp)₂ → O–Ru(EtCp)* + EtCpH", "sort": "exchange of its EtCp with the face's O–H", "lengths_at_its_top_Å": {"O–H, parting": 1.37, "H–C, forming": 1.28, "Ru–O, forming": 2.04}, "barrier_eV": {"r²SCAN+rVV10": 2.3, "rev-vdW-DF2": 2.26, "optB88-vdW": 2.18, "HSE06-D3(BJ)": 2.57, "ωB97M-V": 2.84, "spread": "0.66 eV (29%)"}, "reaction_energy_with_the_by_product_in_the_gas_eV": {"r²SCAN+rVV10": 1.72, "rev-vdW-DF2": 1.68, "optB88-vdW": 1.41, "HSE06-D3(BJ)": 1.68, "ωB97M-V": 1.93, "spread": "0.52 eV (30%)"}, "desorption_barrier_of_the_by_product_eV": {"r²SCAN+rVV10": 0.84, "rev-vdW-DF2": 0.64, "optB88-vdW": 0.79, "HSE06-D3(BJ)": 0.76, "ωB97M-V": 0.64, "spread": "0.20 eV (24%)"}, "vibrations": "calculated", "log10_prefactor_per_second_at_250_C": 12.3}, "log10_rate_of_the_fastest_reaction_per_site_per_second": {"r²SCAN+rVV10": [-16.6, -13.7, -11.7], "rev-vdW-DF2": [-18.3, -15.1, -12.9], "optB88-vdW": [-14.0, -11.6, -10.0], "HSE06-D3(BJ)": [-17.1, -13.9, -11.9], "ωB97M-V": [-22.6, -18.6, -15.8], "spread": [8.6, 7.0, 5.8]}, "other_reactions": [{"equation": "Ru(EtCp)₂ → Ru(EtCp)* + EtCp*", "doubts": ["Some of these results are doubtful; see the notes after them."], "r²SCAN+rVV10": {"reaction_energy_eV": 1.28}, "notes_on_the_results": {"doubts": ["At 250 °C its product mostly falls back.", "One of its bonds parts where no saddle was located, so its saddle is that of another stage.", "On its path the molecule comes near its periodic image, so the values include that contact.", "Its reaction energy is that of a lower form of the product, to which no way was calculated."]}}]}}, "inhibitor_on_the_clean_surfaces": {"Ru(0001)": {"cell": "1.01 nm², 64 atoms before the gas, 3×3 k-points and 510 eV", "whole_molecule": {"held_by": "1 bond between its N and the face's Ru", "shortest_distances_Å": {"its N to the face's Ru": 2.35}, "its_most_stretched_bond": "Si–N, by 5%", "bader_charge_of_the_bound_molecule_e": 0.03, "binding_energy_eV": {"r²SCAN+rVV10": -1.45, "rev-vdW-DF2": -1.1, "optB88-vdW": -1.15, "spread": "0.35 eV (24%)"}, "vibrations": "calculated", "desorption": {"log10_prefactor_per_second_at_250_C": 18.7, "log10_rate_constant_per_second": {"r²SCAN+rVV10": [1.7, 5.0, 7.2], "rev-vdW-DF2": [5.9, 8.4, 10.0], "optB88-vdW": [5.3, 7.9, 9.6], "spread": [4.2, 3.4, 2.8]}}}, "fastest_reaction_by_r²SCAN+rVV10_at_250_C": {"equation": "SiMe₃(NMe₂) → C₅H₁₄NSi* + H*, by C–H scission", "doubts": ["Some of these results are doubtful; see the notes after them."], "sort": "scission of one of its C–H bonds", "lengths_at_its_top_Å": {"C–H, parting": 1.45}, "bader_charge_of_the_gas's_atoms_at_its_end_e": -0.6, "barrier_eV": {"r²SCAN+rVV10": 0.3, "rev-vdW-DF2": 0.34, "optB88-vdW": 0.47, "spread": "0.17 eV (57%)"}, "top_eV": {"r²SCAN+rVV10": -1.16, "rev-vdW-DF2": -0.77, "optB88-vdW": -0.69, "spread": "0.47 eV (41%)"}, "reaction_energy_eV": {"r²SCAN+rVV10": -2.25, "rev-vdW-DF2": -1.81, "optB88-vdW": -1.68, "spread": "0.57 eV (25%)"}, "vibrations": "calculated", "log10_prefactor_per_second_at_250_C": 12.0, "notes_on_the_results": {"doubts": ["Its reaction energy is that of a lower form of the product, to which no way was calculated."]}}, "log10_rate_of_the_fastest_reaction_per_site_per_second": {"r²SCAN+rVV10": [5.4, 5.3, 5.3], "rev-vdW-DF2": [5.4, 5.3, 5.1], "optB88-vdW": [5.4, 5.2, 4.7], "spread": [0.0, 0.1, 0.6]}, "other_reactions": [{"equation": "SiMe₃(NMe₂) → SiMe₃* + NMe₂*", "doubts": ["Some of these results are doubtful; see the notes after them."], "r²SCAN+rVV10": {"reaction_energy_eV": -2.14}, "notes_on_the_results": {"doubts": ["No path was found.", "On its path the molecule comes near its periodic image, so the values include that contact.", "Its reaction energy is that of a lower form of the product, to which no way was calculated."]}}]}, "La₂O₃": {"cell": "1.20 nm², 108 atoms before the gas, 1×1 k-points and 540 eV", "whole_molecule": {"held_by": "1 hydrogen bond between its N and the face's H", "shortest_distances_Å": {"its N to the face's H": 1.91}, "bader_charge_of_the_bound_molecule_e": 0.01, "binding_energy_eV": {"r²SCAN+rVV10": -0.79, "rev-vdW-DF2": -0.67, "optB88-vdW": -0.88, "HSE06-D3(BJ)": -0.97, "ωB97M-V": -0.79, "spread": "0.30 eV (38%)"}, "vibrations": "calculated", "desorption": {"log10_prefactor_per_second_at_250_C": 18.0, "log10_rate_constant_per_second": {"r²SCAN+rVV10": [9.9, 11.5, 12.5], "rev-vdW-DF2": [11.3, 12.6, "at once"], "optB88-vdW": [8.8, 10.6, 11.7], "HSE06-D3(BJ)": [7.8, 9.7, 11.1], "ωB97M-V": [9.9, 11.5, 12.5], "spread": [3.5, 2.9, null]}}}, "fastest_reaction_by_r²SCAN+rVV10_at_250_C": {"equation": "O–H* + SiMe₃(NMe₂) → O–SiMe₃* + HNMe₂", "sort": "exchange of its NMe₂ with the face's O–H", "lengths_at_its_top_Å": {"O–H, parting": 1.03, "H–N, forming": 1.59, "Si–O, forming": 1.78}, "barrier_eV": {"r²SCAN+rVV10": 1.01, "rev-vdW-DF2": 1.07, "optB88-vdW": 1.1, "HSE06-D3(BJ)": 1.02, "ωB97M-V": 1.09, "spread": "0.09 eV (9%)"}, "top_eV": {"r²SCAN+rVV10": 0.22, "rev-vdW-DF2": 0.4, "optB88-vdW": 0.22, "HSE06-D3(BJ)": 0.05, "ωB97M-V": 0.3, "spread": "0.35 eV (159%)"}, "reaction_energy_with_the_by_product_in_the_gas_eV": {"r²SCAN+rVV10": -1.12, "rev-vdW-DF2": -0.99, "optB88-vdW": -1.14, "HSE06-D3(BJ)": -1.31, "ωB97M-V": -1.13, "spread": "0.32 eV (29%)"}, "desorption_barrier_of_the_by_product_eV": {"r²SCAN+rVV10": 0.67, "rev-vdW-DF2": 0.62, "optB88-vdW": 0.73, "HSE06-D3(BJ)": 0.73, "ωB97M-V": 0.65, "spread": "0.11 eV (16%)"}, "vibrations": "calculated", "log10_prefactor_per_second_at_250_C": 10.7}, "log10_rate_of_the_fastest_reaction_per_site_per_second": {"r²SCAN+rVV10": [-5.2, -4.6, -4.2], "rev-vdW-DF2": [-7.3, -6.3, -5.7], "optB88-vdW": [-5.1, -4.6, -4.2], "HSE06-D3(BJ)": [-3.1, -2.9, -2.8], "ωB97M-V": [-6.1, -5.4, -4.9], "spread": [4.2, 3.4, 2.9]}, "other_reactions": [{"equation": "SiMe₃(NMe₂) → SiMe₃* + NMe₂*, with further changes of bonds", "r²SCAN+rVV10": {"reaction_energy_eV": -1.72}, "notes_on_the_results": {"doubts": ["Bonds other than its own changed too, and the energies include that."]}}]}}, "inhibitor_layers": {"Ru(0001)": {"form": "a layer of SiC₅H₁₄N from SiMe₃(NMe₂), held by C–Ru and N–Ru bonds (SiMe₃(NMe₂) → SiC₅H₁₄N* + ½ H₂)", "molecules_in_the_cell": 3, "molecules_per_nm2": 1.9, "height_Å": 5.4, "bonds_to_the_face": {"C–Ru": {"for_each_molecule": 3.0, "mean_Å": 2.33}, "N–Ru": {"for_each_molecule": 1.0, "mean_Å": 2.34}}, "share_of_the_face_hidden_from_above": 0.8, "widest_opening_from_above_Å": 1.8, "widest_opening_with_one_missing_Å": 7.6, "energy_of_adding_the_first_eV": {"r²SCAN+rVV10": -1.65, "rev-vdW-DF2": -1.35, "optB88-vdW": -1.29, "spread": "0.36 eV (22%)"}, "loss_by_heat": {"equation": "C₅H₁₄NSi* → CH₂* + C₄H₁₂NSi*", "doubts": ["Only the scission of one of each molecule's Si–C bonds was searched. Its other bonds may part far sooner.", "Some of these results are doubtful; see the notes after them."], "top_eV": {"r²SCAN+rVV10": 0.25, "rev-vdW-DF2": 0.23, "optB88-vdW": 0.3, "spread": "0.07 eV (28%)"}, "reaction_energy_eV": {"r²SCAN+rVV10": -0.73, "rev-vdW-DF2": -0.68, "optB88-vdW": -0.59, "spread": "0.14 eV (19%)"}, "vibrations": "calculated and estimated", "log10_rate_of_crossing_its_top_per_molecule_per_second": {"r²SCAN+rVV10": [10.1, 10.6, 11.0], "rev-vdW-DF2": [10.3, 10.8, 11.1], "optB88-vdW": [9.4, 10.1, 10.5], "spread": [0.9, 0.7, 0.6]}, "notes_on_the_results": {"doubts": ["By r²SCAN+rVV10 at 250 °C its product mostly falls back, so its rate of crossing is an upper limit on its decomposing by this path.", "Another proposed path, which might be lower, came to nothing in DFT.", "In C₅H₁₄NSi* → CH₂* + C₄H₁₂NSi* nothing was followed to the gas. Its products were reached by no joined path, and may still lie far above their lowest places. So the molecule may decompose nearly as fast as it crosses that top.", "Its reaction energy is that of a lower form of the product, to which no way was calculated."]}}, "loss_by_H₂": {"equation": "C₅H₁₄NSi* + H₂ → SiMe₃(NMe₂) + H*", "doubts": ["Some of these results are doubtful; see the notes after them."], "top_eV": {"r²SCAN+rVV10": -0.13, "rev-vdW-DF2": 0.01, "optB88-vdW": 0.06, "spread": "0.19 eV (146%)"}, "reaction_energy_with_the_by_product_in_the_gas_eV": {"r²SCAN+rVV10": 0.61, "rev-vdW-DF2": 0.45, "optB88-vdW": 0.54, "spread": "0.16 eV (26%)"}, "vibrations": "calculated", "log10_rate_per_molecule_per_second": {"r²SCAN+rVV10": [-1.6, 2.5, 4.5], "rev-vdW-DF2": [1.6, 3.6, 3.9], "optB88-vdW": [2.0, 3.4, 3.5], "spread": [3.6, 1.1, 1.0]}, "notes_on_the_results": {"doubts": ["Its path passes through a minimum at -1.14 eV in r²SCAN+rVV10, and its rate includes the wait there, with another state's vibrations standing in for that minimum's.", "This is of H₂'s binding. The face has rearranged under the bound molecule, in that 2 of its Ru–C and 1 of its Ru–H bonds parted. The binding includes that, and no barrier to it was searched for.", "This is of H₂'s binding. The bound molecule has a bond far longer than in the gas (H–H, by 31%), so it's only loosely called whole.", "The layer is crowded, in that its weakest molecule gains 0.4 eV less than a lone one in r²SCAN+rVV10. Any one molecule's loss can relieve that, so a fast loss may only thin the layer."]}}}, "La₂O₃": {"form": "a layer of SiC₃H₉ from SiMe₃(NMe₂), held by Si–O bonds, in place of some of the face's H (SiMe₃(NMe₂) + H* → SiC₃H₉* + C₂H₇N)", "molecules_in_the_cell": 3, "molecules_per_nm2": 2.5, "height_Å": 3.6, "bonds_to_the_face": {"Si–O": {"for_each_molecule": 1.0, "mean_Å": 1.62}}, "share_of_the_face_hidden_from_above": 0.82, "widest_opening_from_above_Å": 1.1, "widest_opening_with_one_missing_Å": 6.1, "face's_protons_left_in_the_cell": {"O–H": 9}, "energy_of_adding_the_first_eV": {"r²SCAN+rVV10": -1.13, "rev-vdW-DF2": -1.0, "optB88-vdW": -1.15, "HSE06-D3(BJ)": -1.33, "ωB97M-V": -1.15, "spread": "0.33 eV (29%)"}, "notes_on_the_results": {"doubts": ["By r²SCAN+rVV10 this form wouldn't be taken up in 100 s at 100 Pa and then stay for a second, between 100 and 300 °C, so the layer may not form."]}}}, "precursor_on_a_full_layer": {"Ru(0001)": {"note": "These take the layer as given, though r²SCAN+rVV10 doesn't show it to stay at 150 or 250 or 350 °C.", "cell": "1.57 nm², with 163 atoms in the slab and its layer, 2×2 k-points and a cutoff of 510 eV", "not_searched": ["The clean face's reaction Ru(EtCp)₂ → Ru(EtCp)* + EtCp* wasn't searched here."], "whole_molecule": {"held_by": "no bond or hydrogen bond, going by distances", "shortest_distances_Å": {"its H to an inhibitor's H": 2.06}, "height_of_its_Ru_above_the_undisturbed_layer's_highest_heavy_atom_Å": 2.9, "bader_charge_of_the_bound_molecule_e": -0.01, "binding_energy_eV": {"r²SCAN+rVV10": -0.63, "rev-vdW-DF2": -0.56, "optB88-vdW": -0.82, "spread": "0.26 eV (41%)"}, "vibrations": "estimated", "desorption": {"log10_rate_constant_per_second": {"r²SCAN+rVV10": [12.0, "at once", "at once"], "rev-vdW-DF2": [12.8, "at once", "at once"], "optB88-vdW": [9.8, 11.4, 12.5], "spread": [3.0, null, null]}}}, "fastest_reaction_by_r²SCAN+rVV10_at_250_C": {"equation": "Ru(EtCp)₂ → C₁₄H₁₇Ru* + H*, by C–H scission", "doubts": ["Some of these results are doubtful; see the notes after them."], "sort": "scission of one of its C–H bonds", "lengths_at_its_top_Å": {"C–H, parting": 1.51}, "barrier_eV": {"r²SCAN+rVV10": 0.75, "rev-vdW-DF2": 0.95, "optB88-vdW": 0.91, "spread": "0.20 eV (27%)"}, "reaction_energy_eV": {"r²SCAN+rVV10": -0.47, "rev-vdW-DF2": -0.14, "optB88-vdW": -0.47, "spread": "0.33 eV (70%)"}, "vibrations": "estimated", "log10_prefactor_per_second_at_250_C": 12.6, "notes_on_the_results": {"doubts": ["By r²SCAN+rVV10 at 250 °C its H could return within a second, so its rate holds only if that H is carried off.", "The search moved inhibitors by up to 2.6 Å across the face, and the energies include that. No barrier to those moves was calculated, so the layer may block more than this shows."]}}, "log10_rate_of_the_fastest_reaction_per_site_per_second": {"r²SCAN+rVV10": [-1.5, -1.6, -1.6], "rev-vdW-DF2": [-4.8, -4.3, -3.8], "optB88-vdW": [-1.3, -1.4, -1.4], "spread": [3.5, 2.9, 2.4]}}, "La₂O₃": "It wasn't calculated, since this layer isn't shown to stay at any of these temperatures, by any of the methods."}, "precursor_on_a_layer_with_one_molecule_missing": {"Ru(0001)": {"note": "These take the layer as given, though r²SCAN+rVV10 doesn't show it to stay at 150 or 250 or 350 °C.", "cell": "1.57 nm², with 142 atoms in the slab and its layer, 2×2 k-points and a cutoff of 510 eV", "not_searched": ["No further reaction was searched, since in the learned potential the precursor reacts freely with the face itself."], "whole_molecule": {"held_by": "bonding of its Ru to the face's Ru, bonding of its H to the face's Ru and bonding of its C to the face's Ru", "shortest_distances_Å": {"its H to the face's Ru": 1.79, "its Ru to the face's Ru": 2.47}, "height_of_its_Ru_above_the_undisturbed_layer's_highest_heavy_atom_Å": -2.6, "bader_charge_of_the_bound_molecule_e": -0.33, "binding_energy_eV": {"r²SCAN+rVV10": -0.91, "rev-vdW-DF2": -0.58, "optB88-vdW": -0.83, "spread": "0.33 eV (36%)"}, "vibrations": "estimated", "desorption": {"log10_prefactor_per_second_at_250_C": 18.0, "log10_rate_constant_per_second": {"r²SCAN+rVV10": [6.7, 8.9, 10.3], "rev-vdW-DF2": [10.6, 12.0, 13.0], "optB88-vdW": [7.6, 9.6, 10.9], "spread": [3.9, 3.1, 2.7]}}}, "fastest_reaction_by_r²SCAN+rVV10_at_250_C": {"equation": "Ru(EtCp)₂ → C₁₄H₁₇Ru* + H*, by C–H scission", "doubts": ["Some of these results are doubtful; see the notes after them."], "sort": "scission of one of its C–H bonds", "lengths_at_its_top_Å": {"C–H, parting": 1.4}, "barrier_eV": "Its top lies below the bound state that is given.", "top_eV": {"r²SCAN+rVV10": -1.06, "rev-vdW-DF2": -0.71, "optB88-vdW": -0.91, "spread": "0.35 eV (33%)"}, "reaction_energy_eV": {"r²SCAN+rVV10": -1.36, "rev-vdW-DF2": -0.99, "optB88-vdW": -1.31, "spread": "0.37 eV (27%)"}, "vibrations": "estimated", "notes_on_the_results": {"doubts": ["By r²SCAN+rVV10 at 250 °C its H could return within a second, so its rate holds only if that H is carried off.", "Its saddle wasn't followed down to the reactants and the products."]}}, "log10_rate_of_the_fastest_reaction_per_site_per_second": {"r²SCAN+rVV10": [4.2, 4.1, 4.1], "rev-vdW-DF2": [4.2, 4.1, 4.1], "optB88-vdW": [4.2, 4.1, 4.1], "spread": [0.0, 0.0, 0.0]}}, "La₂O₃": "It wasn't calculated, since this layer isn't shown to stay at any of these temperatures, by any of the methods."}, "comparison": {"about": "These are calculated steps on ideal slabs, and no forecast of whether or where a film grows, even where the methods agree. A rule that we built on such steps called 22 of 50 published cases of selective deposition rightly (44%), where always saying “no selectivity” gets 25. What follows comes from the same states as the rates above. The precursor's uptake is how often an empty site gains it for at least a second. Where the bound molecule stays that long, every collision is assumed to count, less any that a calculated saddle before that state turns back. Otherwise it's the collisions times the chance of its likeliest reaction that leaves its central atom there. It has a range where a product can fall back or carry that atom off, or where the whole molecule, if it ignored its neighbours, would fill most sites but leaves within a second, as the further step that uses that state up takes a second or no time. Where r²SCAN+rVV10 has a by-product leave within that second, its calculated exit is the further step, and gives no range. By our own criterion the inhibitor stays where a lone molecule takes the layer's form within 100 s at 100 Pa, and then can't return to the gas within a second. A form that loses an H to a metal, or an acidic one to a bare metallic nitride's N or a metal's adsorbed O (whose hop to the metal is assumed), stays instead unless it's over 0.2 eV uphill in free energy, with that H adsorbed or gone as H₂ at 0.1 Pa, and always where we lack the H's energy. The layer is then taken to be complete, unless heat removes one of its molecules, or takes one over the top of a scission on a metal (other than a β hydrogen's), within a second, which may only thin it, and the precursor then has no rate. Nor has it where a form that wouldn't last crosses such a top, or loses one of two fragments other than H, sooner than it returns to the gas. Otherwise, where no form stays the surface is taken to be clean, though a few molecules may still break there, and where only another form does, whose layer wasn't calculated, the precursor has no rate. A layer is full by our own cut-off on what a further molecule gains, and a missing molecule's site is as it was before the inhibitor came. Further bonds, cross-links and reactions of a molecule's leftover ligands are left out, and only a few sorts of loss were searched. A form that has given off a by-product is assumed not to return, though on a hydroxylated oxide it might, by taking a neighbouring OH's proton.", "the_inhibitor's_fate": {"Ru(0001)": {"note": "These leave out a possible way of decomposing, which wasn't searched.", "r²SCAN+rVV10": ["thins or decomposes", "thins or decomposes", "thins or decomposes"], "rev-vdW-DF2": ["thins or decomposes", "thins or decomposes", "thins or decomposes"], "optB88-vdW": ["thins or decomposes", "thins or decomposes", "thins or decomposes"]}, "La₂O₃": {"r²SCAN+rVV10": ["reacts too slowly to stay", "reacts too slowly to stay", "reacts too slowly to stay"], "rev-vdW-DF2": ["reacts too slowly to stay", "reacts too slowly to stay", "reacts too slowly to stay"], "optB88-vdW": ["reacts too slowly to stay", "reacts too slowly to stay", "reacts too slowly to stay"], "HSE06-D3(BJ)": ["reacts too slowly to stay", "reacts too slowly to stay", "reacts too slowly to stay"], "ωB97M-V": ["reacts too slowly to stay", "reacts too slowly to stay", "reacts too slowly to stay"]}}, "log10_of_the_precursor's_uptake_on_Ru(0001)_over_that_on_La₂O₃": {"without the inhibitor": {"r²SCAN+rVV10": [20.8, 17.8, 15.8], "rev-vdW-DF2": [22.5, 19.3, 17.0], "optB88-vdW": [18.2, 15.7, 14.1], "spread": [4.3, 3.6, 2.9]}}, "at_250_C": {"the inhibitor": "By r²SCAN+rVV10, on Ru(0001) the inhibitor thins or decomposes, and on La₂O₃ it reacts too slowly to stay. On Ru(0001) heat breaks up a better-held molecule of the layer in very roughly 10^-11 s (C₅H₁₄NSi* → CH₂* + C₄H₁₂NSi*, -0.7 eV), though its fragments may rejoin. What that leaves can differ from the calculated gap. On Ru(0001) H₂ removes a better-held molecule of the layer in about 10^-3 s (C₅H₁₄NSi* + H₂ → SiMe₃(NMe₂) + H*, +0.6 eV), which may only thin it, as it's crowded. What that leaves can differ from the calculated gap. On La₂O₃ the inhibitor would react in about 10^4.6 s, so a longer dose or a slightly lower barrier would leave some of it.", "without the inhibitor": "By r²SCAN+rVV10, on Ru(0001) the precursor binds by 3.2 eV and stays, and is assumed to be taken up at every collision, which is an upper limit, as any barrier on its way in is left out. On Ru(0001) its bound state already has a bond far longer than in the gas, and so is partly reacted. On La₂O₃ the precursor is taken up by reacting (O–H* + Ru(EtCp)₂ → O–Ru(EtCp)* + EtCpH), at under 10^-10 s⁻¹. Its calculated uptake is at least tenfold faster on Ru(0001) by all 3 methods."}}, "run_times": {"about": "Measured hours of all the calculations that this pair draws on, most of which other records share. A card is a GPU.", "programs": ["dft", "dft", "PET-MAD-S 1.6.0", "simple-dftd3 1.7"], "r²SCAN+rVV10": {"core_hours": 2344.51, "card_hours": 0.26}, "rev-vdW-DF2": {"core_hours": 182.69}, "optB88-vdW": {"core_hours": 175.22}, "HSE06-D3(BJ)": {"core_hours": 68.58, "card_hours": 0.01}, "ωB97M-V": {"core_hours": 287.91, "card_hours": 0.02}, "searches, and other runs": {"core_hours": 625.85, "card_hours": 0.27}}}